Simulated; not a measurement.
{"conductor": "Ru (hcp)", "boundary": "(10-12)[1-210] symmetric tilt boundary", "disorientation_deg": 85, "guest": "W", "series": ["The resistance that guests add to the (10-12)[1-210] symmetric tilt boundary of Ru (hcp)", "The resistance that W adds to conductors' grain boundaries"], "method": "Landauer transmission at zero bias between two semi-infinite perfect crystals, from plane-wave PAW DFT in our DFT code, in r²SCAN, PBEsol and LAK (the meta-GGA of Lebeda, Aschebrock and Kümmel), all on one structure. The junction's potential comes from a slab of 62 atoms, with about 15 Å or more of each crystal, k-points that span 38 Å or more, a Gaussian smearing of 0.1 eV and no search for lower electronic states. Each crystal's potential comes from a bulk run of its own. The plane waves fade out smoothly around 450 eV in r²SCAN, 360 eV in PBEsol and 570 eV in LAK. The conductance per area, G, is averaged over the electrons' energies at 300 K, with the atoms at rest, and is summed over 1,344 inequivalent k-points in r²SCAN, which the program refined. With G₁ and G₂ the perfect crystals' ballistic conductances, the specific resistance is 1/G − (1/G₁ + 1/G₂)/2, a formula that takes the arriving electrons' directions to be randomised. 1 fΩ m² is 10⁻¹⁵ Ω m². Those sizes and methods are of the cell with 5.84 guests per nm². The clean boundary has the same cutoffs, in its own repeat.", "structure_found_by": "The clean boundary is flat, ordered and at 0 K. 2,447 trials on interatomic potentials, ranked by the learned potential PET-MAD, proposed its forms. r²SCAN relaxed the best in a periodic bicrystal, whose boundaries are about 13 Å apart, and this is the lowest that ended soundly, or the simplest that ties with it. It was then set between two perfect crystals at r²SCAN's lattice, which were held at the offset of that bicrystal's grains, and r²SCAN relaxed the 19 Å between them again, in a slab with about 7 Å or more of each. At 1.46 guests per nm², a learned potential proposed the guest's sites, r²SCAN relaxed 6 of them, and the lowest sound one was taken. Each denser cell starts from that site in a smaller repeat, with no new search, so it needn't be the lowest form at its coverage, and whether it would form wasn't calculated. Every cell was relaxed as a bicrystal with guests at one of its two boundaries, whose grains could part and slide, and then between perfect crystals as the clean one was. The guests are an ordered array, and not a random one. The dilute guest had no moment over 0.1 μB, so no cell has spin.", "tests": "On 15 ordered grain boundaries in 11 conductors, 25 Å of each crystal in the slab changed the resistance by at most 0.5%. Relaxing a region about 10 Å thicker around each of those boundaries changed its resistance by at most 2%. As a second code, SIESTA with TBtrans repeated 200 of our smaller ordered boundaries in PBEsol, on the same structures and by the same formula. Of those, 95 had a guest, and 183 were drawn at random. It gave no result on 2 more. Our DFT code's whole resistance differed from SIESTA's by a median 1.3%, and by at most 20%. In seven null tests, in which the guest was the host's own atom in a shaken supercell, the resistance came within 1.5% of the clean boundary's, and our margin for a real change is twice that. Without the refined run, what the guests add in the main method moved by a median 0.2% of the clean boundary's resistance, and by at most 3%, in 51 cells of 19 cases. A null test at copper's coherent twin was then 3.6% off, so without that run the margin is 7% at a boundary that reflects under a tenth.", "lab_check": "We found no usable measurement of what a known amount of an impurity adds to a boundary's resistance. On elemental metals' clean boundaries this method missed its lab check, as in earlier studies, since real polycrystals resisted up to several times as much.", "the_dilute_site": {"about": "In r²SCAN, PBEsol and RPBE, on r²SCAN's structures, scaled to each method's lattice, at a fixed length and at 0 K. A negative energy favours the boundary over the guest's lowest site in the bulk. In 20 tests, twice the area moved such an energy by about 0.04 eV on average (3 to 6% of the mean size), and by 0.2 eV at most. The lab check above isn't of these energies.", "sort": "in place of Ru", "distance_from_the_boundary's_plane_A": 0.0, "segregation_energy_eV": {"r²SCAN": -0.2, "PBEsol": -0.25, "RPBE": -0.17}}, "by_coverage": [{"guests_per_nm2": 1.46, "guests'_spacing_along_their_rows_and_between_those_A": [8.3, 8.2], "doubts": ["Some of these results are doubtful; see the notes after them."], "results": {"r²SCAN": {"specific_resistance_fOhm_m2": 0.547, "conductance_per_fOhm_m2": 0.8924, "perfect_crystal's_ballistic_conductance_per_fOhm_m2": 1.74, "percent_of_channels_reflected": 48.8, "program's_estimate_of_the_k_sum's_error_in_the_conductance_percent": 0.8}, "PBEsol": {"specific_resistance_fOhm_m2": 0.547, "conductance_per_fOhm_m2": 0.8903, "perfect_crystal's_ballistic_conductance_per_fOhm_m2": 1.73, "percent_of_channels_reflected": 48.7, "program's_estimate_of_the_k_sum's_error_in_the_conductance_percent": 0.8}, "LAK": {"specific_resistance_fOhm_m2": 0.554, "conductance_per_fOhm_m2": 0.8884, "perfect_crystal's_ballistic_conductance_per_fOhm_m2": 1.75, "percent_of_channels_reflected": 49.2, "program's_estimate_of_the_k_sum's_error_in_the_conductance_percent": 0.8}}, "clean_boundary's_specific_resistance_fOhm_m2": {"r²SCAN": 0.544, "PBEsol": 0.544, "LAK": 0.55}, "added_resistance_fOhm_m2": {"r²SCAN": 0.003, "PBEsol": 0.002, "LAK": 0.004}, "added_as_percent_of_the_clean": {"r²SCAN": 1, "PBEsol": 0, "LAK": 1}, "agreement": "The change is within our margin of 3% in every method.", "in_r²SCAN": {"guest's_neighbours_within_1.25_times_its_shortest_bonds_A": {"Ru": [2.59, 2.68, 2.68, 2.71, 2.71, 2.71, 2.71, 2.92, 2.92, 2.92, 2.92, 2.94, 2.94]}, "widening_over_the_clean_boundary_A": 0.01, "grains'_slide_from_the_start_A": 0.0, "largest_change_in_a_distance_under_3.5_A_from_the_start_A": 0.0, "guest's_Bader_charge_e": 0.88}, "notes_on_the_results": {"doubts": ["In r²SCAN and PBEsol and LAK this cell or the clean one lacks the second, refined self-consistent run, so their difference is less sure.", "In the transmission's longer slab r²SCAN leaves a force of 0.13 eV/Å on a relaxed atom."]}}, {"guests_per_nm2": 2.92, "guests'_spacing_along_their_rows_and_between_those_A": [5.4, 6.3], "doubts": ["Some of these results are doubtful; see the notes after them."], "results": {"r²SCAN": {"specific_resistance_fOhm_m2": 0.542, "conductance_per_fOhm_m2": 0.8955, "perfect_crystal's_ballistic_conductance_per_fOhm_m2": 1.74, "percent_of_channels_reflected": 48.5, "program's_estimate_of_the_k_sum's_error_in_the_conductance_percent": 0.9}, "PBEsol": {"specific_resistance_fOhm_m2": 0.54, "conductance_per_fOhm_m2": 0.8942, "perfect_crystal's_ballistic_conductance_per_fOhm_m2": 1.73, "percent_of_channels_reflected": 48.3, "program's_estimate_of_the_k_sum's_error_in_the_conductance_percent": 0.9}, "LAK": {"specific_resistance_fOhm_m2": 0.55, "conductance_per_fOhm_m2": 0.8909, "perfect_crystal's_ballistic_conductance_per_fOhm_m2": 1.75, "percent_of_channels_reflected": 49.0, "program's_estimate_of_the_k_sum's_error_in_the_conductance_percent": 0.9}}, "clean_boundary's_specific_resistance_fOhm_m2": {"r²SCAN": 0.544, "PBEsol": 0.544, "LAK": 0.55}, "added_resistance_fOhm_m2": {"r²SCAN": -0.002, "PBEsol": -0.004, "LAK": 0.0}, "added_as_percent_of_the_clean": {"r²SCAN": 0, "PBEsol": -1, "LAK": 0}, "agreement": "The change is within our margin of 3% in every method.", "in_r²SCAN": {"guest's_neighbours_within_1.25_times_its_shortest_bonds_A": {"Ru": [2.59, 2.7, 2.7, 2.7, 2.7, 2.7, 2.7, 2.92, 2.92, 2.92, 2.92, 2.94, 2.94]}, "widening_over_the_clean_boundary_A": 0.02, "grains'_slide_from_the_start_A": 0.0, "largest_change_in_a_distance_under_3.5_A_from_the_start_A": 0.06, "guest's_Bader_charge_e": 0.88}, "notes_on_the_results": {"doubts": ["In r²SCAN and PBEsol and LAK this cell or the clean one lacks the second, refined self-consistent run, so their difference is less sure.", "In the transmission's longer slab r²SCAN leaves a force of 0.13 eV/Å on a relaxed atom."]}}, {"guests_per_nm2": 5.84, "guests'_spacing_along_their_rows_and_between_those_A": [2.7, 6.3], "doubts": ["Some of these results are doubtful; see the notes after them."], "results": {"r²SCAN": {"specific_resistance_fOhm_m2": 0.549, "conductance_per_fOhm_m2": 0.8902, "perfect_crystal's_ballistic_conductance_per_fOhm_m2": 1.74, "percent_of_channels_reflected": 48.9, "program's_estimate_of_the_k_sum's_error_in_the_conductance_percent": 0.7}, "PBEsol": {"specific_resistance_fOhm_m2": 0.548, "conductance_per_fOhm_m2": 0.8888, "perfect_crystal's_ballistic_conductance_per_fOhm_m2": 1.73, "percent_of_channels_reflected": 48.7, "program's_estimate_of_the_k_sum's_error_in_the_conductance_percent": 0.7}, "LAK": {"specific_resistance_fOhm_m2": 0.56, "conductance_per_fOhm_m2": 0.8833, "perfect_crystal's_ballistic_conductance_per_fOhm_m2": 1.75, "percent_of_channels_reflected": 49.4, "program's_estimate_of_the_k_sum's_error_in_the_conductance_percent": 0.7}}, "clean_boundary's_specific_resistance_fOhm_m2": {"r²SCAN": 0.544, "PBEsol": 0.544, "LAK": 0.55}, "added_resistance_fOhm_m2": {"r²SCAN": 0.005, "PBEsol": 0.004, "LAK": 0.009}, "added_as_percent_of_the_clean": {"r²SCAN": 1, "PBEsol": 1, "LAK": 2}, "agreement": "The change is within our margin of 3% in every method.", "in_r²SCAN": {"guest's_neighbours_within_1.25_times_its_shortest_bonds_A": {"Ru": [2.57, 2.76, 2.76, 2.76, 2.76, 2.89, 2.89, 2.89, 2.89, 2.95, 2.96], "W": [2.7, 2.7]}, "widening_over_the_clean_boundary_A": 0.05, "grains'_slide_from_the_start_A": 0.01, "largest_change_in_a_distance_under_3.5_A_from_the_start_A": 0.07, "guest's_Bader_charge_e": 0.7}, "notes_on_the_results": {"doubts": ["In r²SCAN and PBEsol and LAK this cell or the clean one lacks the second, refined self-consistent run, so their difference is less sure.", "In the transmission's longer slab r²SCAN leaves a force of 0.13 eV/Å on a relaxed atom."]}}], "the_boundary": {"about": "In r²SCAN, for the clean boundary in the periodic bicrystal. A bond joins atoms within 3.24 Å. An atom is disturbed if its neighbours lie, as a root mean square, over a tenth of the shortest bond from their places in either grain.", "lattice_constants_A": [2.704, 2.704, 4.262], "energy_J_m2": 0.97, "excess_volume_A3_per_A2": 0.09, "repeat's_area_A2": 17.1, "the_boundary's_plane_is": "a mirror", "disturbed_atoms_per_nm2": 11.7, "net_bonds_missing_per_nm2": 0.0, "shortest_distances_A": {"bicrystal": {"Ru–Ru": 2.53}, "bulk": {"Ru–Ru": 2.64}}}, "structure_at_5.84_guests_per_nm2": {"guest's_place_among_the_atoms_between_counted_from_0": 12, "repeat_in_the_plane_A": [[2.7041, 0.0, 0.0], [0.0, 6.3328, 0.0]], "lower_crystal": {"fills_the_heights_below_A": 3.199, "vectors_A": [[-2.7041, 0.0, 0.0], [0.0, -6.3328, 0.0], [1.352, 1.732, 1.5762]], "atoms_A": [["Ru", 0.0, 4.464, 6.089], ["Ru", 1.352, 3.607, 8.191]]}, "atoms_between_A": [["Ru", 0.0, 4.747, 3.46], ["Ru", 1.352, 2.741, 4.516], ["Ru", 1.352, 0.155, 5.029], ["Ru", 0.0, 4.465, 6.082], ["Ru", 0.0, 1.873, 6.626], ["Ru", 1.352, 6.203, 7.663], ["Ru", 1.352, 3.605, 8.178], ["Ru", 0.0, 1.597, 9.24], ["Ru", 0.0, 5.357, 9.781], ["Ru", 1.352, 3.385, 10.77], ["Ru", 1.352, 0.672, 11.341], ["Ru", 0.0, 2.455, 12.718], ["W", 0.0, 5.029, 12.718], ["Ru", 1.352, 0.672, 14.095], ["Ru", 1.352, 3.384, 14.666], ["Ru", 0.0, 5.356, 15.655], ["Ru", 0.0, 1.596, 16.197], ["Ru", 1.352, 3.604, 17.258], ["Ru", 1.352, 6.202, 17.773], ["Ru", 0.0, 1.871, 18.81], ["Ru", 0.0, 4.464, 19.354], ["Ru", 1.352, 0.153, 20.408], ["Ru", 1.352, 2.739, 20.92], ["Ru", 0.0, 4.745, 21.976]], "upper_crystal": {"fills_the_heights_above_A": 22.237, "vectors_A": [[2.7041, 0.0, 0.0], [0.0, 6.3328, 0.0], [-1.352, -1.732, 1.5762]], "atoms_A": [["Ru", 0.0, 1.872, 18.822], ["Ru", -1.352, 2.729, 20.924]]}}, "run_times": ["r²SCAN relaxation between two leads, in our DFT code, 2 runs (42 atoms): 48 to 71 s each on 16 vCPUs (AMD EPYC).", "r²SCAN relaxation of a bicrystal and its third vector, in our DFT code (128 atoms): 122 s on 32 vCPUs (AMD EPYC).", "r²SCAN relaxation of a bicrystal and its third vector, in our DFT code (128 atoms): 11 s on one H200.", "r²SCAN relaxation between two leads, in our DFT code (168 atoms): 20 s on one H100.", "r²SCAN transmission in our DFT code, 2 runs (124 to 248 atoms): 131 to 439 s each on one H100.", "PBEsol transmission in our DFT code, 2 runs (124 to 248 atoms): 113 to 333 s each on one H100.", "LAK transmission in our DFT code, 2 runs (124 to 248 atoms): 141 to 450 s each on one H100.", "r²SCAN transmission in our DFT code, 2 runs (62 atoms): 333 to 1,477 s each on 16 vCPUs (AMD EPYC).", "PBEsol transmission in our DFT code, 2 runs (62 atoms): 295 to 1,016 s each on 16 vCPUs (AMD EPYC).", "LAK transmission in our DFT code, 2 runs (62 atoms): 379 to 1,382 s each on 16 vCPUs (AMD EPYC).", "r²SCAN relaxation of a bicrystal and its third vector, in our DFT code, 4 runs (32 to 64 atoms): 30 to 758 s each on 16 vCPUs (AMD EPYC, Intel Xeon).", "r²SCAN relaxation between two leads, in our DFT code (84 atoms): 397 s on 32 vCPUs (Intel Xeon)."]}